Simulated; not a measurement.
{"subject": "Segregation of Sn to the coincidence interface of Mo(110) with N-terminated TiN(111)", "series": ["Guests at the coincidence interface of Mo(110) with N-terminated TiN(111), in which the guest changes", "Sn at the interfaces of Mo (bcc), in which the other material or the faces that meet changes"], "method": "Plane-wave PAW r²SCAN, at a cutoff of 510 eV, with no spin–orbit coupling, zero-point energy or entropy. The periodic cell has 174 sites and one guest for every 0.98 nm² of the interface, 7.7 Å from its images. Its size is fixed, and its second interface, whose atoms are held, is 12.5 Å away across the Mo. The learned potential PET-MAD proposed forms at the interface from 42 starts. r²SCAN relaxed 7 of those forms, mostly the likeliest to be lowest. The perfect crystal, in a cell of 128 sites, was searched likewise. The starts had the guest both on sites and in holes, and an atom that it replaces goes to the perfect crystal. A guest beside a vacancy wasn't tried, and a large one may lie lower there. Nor was it tried on the sites of the TiN or inside that, where it may lie lower. Relaxations ran to 0.015 eV/Å, looser than the program's default, on 4 k-points with a Gaussian smearing of 0.25 eV. Each energy is a single point on 27 k-points, at a smearing of 0.15 eV, with a search for lower electronic states, extrapolated to no smearing. In those the program solves a few k-points and interpolates to the rest, which isn't its default, and the search's trials take a coarser mesh. The other cells' meshes are about as dense. The other methods are such single points on r²SCAN's lowest structures, scaled to their own volume of Mo: PBEsol (480 eV, lengths × 0.9932) and RPBE (480 eV, lengths × 1.008). Neighbours are an element's atoms up to 1.25 times as far as its nearest. A segregation energy is a form's energy less that of the guest's lowest form in the perfect crystal, so a negative one means that the interface binds it. Whether the guest would dissolve or precipitate isn't tested.", "known_errors": "In our tests on 6 cases at interfaces, twice the area moved the lowest segregation energy by 0.04 eV on average (8% of the mean size, and at most 0.11 eV), and the change in the work of separation by 0.07 eV on average (8% of the mean size, and at most 0.18 eV). Harder searches on other potentials found a form over 0.05 eV lower, in the bulk or at the interface, in none of 20 random cases, and on the faces in 4 of 20. None of those tests had a compound wire or SiO2. ", "lab_check": "Too few measurements could be compared to pass or fail our segregation energies at interfaces. Against the only one, a loosely measured enthalpy at Al's interface with Al₂O₃, r²SCAN bound the guest too weakly, by 57% of the measured size.", "clean_interface": {"method": "r²SCAN", "surface_cells_of_wire_and_partner": [14, 13], "angle_between_their_shortest_lattice_vectors_deg": 0.8, "wire_strain_percent": 0, "partner_principal_strains_percent": [0.2, -2.7], "wire_thickness_A": 12.5, "partner_thickness_A": 8.9, "wire_atoms_in_a_full_layer": 14, "wire_atoms_added_at_the_interface": -1, "wires_outer_layers": [{"atoms": 13, "spacing_from_the_partners_first_layer_A": 1.27}], "pairs_across_the_interface": {"Mo-N": {"shortest_A": 2.07, "within_2.7_A": {"pairs_per_nm2": 39.7, "mean_A": 2.13}}, "Mo-Ti": {"shortest_A": 2.92, "within_3.77_A": {"pairs_per_nm2": 39.7, "mean_A": 3.05}}}, "work_of_separation_J_m2": 5.24, "parted_face": "The faces keep the interface's own arrangement or number of atoms, so they aren't both perfect.", "work_of_adhesion_against_a_perfect_face_J_m2": 4.75, "work_of_parting_one_layer_within_the_wire_J_m2": 5.84, "found_by": "learned potentials' searches over translations and the number of the wire's atoms, with the lowest forms relaxed in r²SCAN. The orientation and termination were chosen, and the interface was kept sharp."}, "in_the_perfect_crystal": [{"form": "in place of Mo", "r²SCAN": {"site_without_the_guest": {"neighbours": "14 Mo at a mean 2.91 Å", "Voronoi_volume_A3": 15.6}, "guest_to_neighbours_A": {"Mo": [2.8, 2.8, 2.8, 2.8, 2.8, 2.8, 2.8, 2.8, 3.14, 3.14, 3.14, 3.14, 3.14, 3.14]}, "guest_Voronoi_volume_A3": 16.5, "largest_move_of_the_host_A": 0.07, "guest_Bader_charge_e": -0.22}}], "at_the_interface": [{"form": "in place of Mo, 3.0 Å from the plane", "such_places_per_nm2": 1.02, "r²SCAN": {"site_without_the_guest": {"neighbours": "13 Mo at a mean 2.92 Å", "Voronoi_volume_A3": 16.2}, "guest_to_neighbours_A": {"Mo": [2.74, 2.78, 2.8, 2.81, 2.81, 2.84, 2.85, 2.95, 3.13, 3.16, 3.16, 3.19, 3.25], "N": [3.76, 4.06, 4.14]}, "guest_Voronoi_volume_A3": 17.2, "largest_move_of_the_host_A": 0.13, "guest_Bader_charge_e": -0.25, "segregation_energy_eV": -0.4}}, {"form": "in place of Mo, 3.0 Å from the plane (the roomiest site)", "such_places_per_nm2": 1.02, "r²SCAN": {"site_without_the_guest": {"neighbours": "12 Mo at a mean 2.89 Å and 3 N at a mean 4.04 Å", "Voronoi_volume_A3": 16.3}, "guest_to_neighbours_A": {"Mo": [2.75, 2.8, 2.81, 2.81, 2.81, 2.83, 2.84, 2.89, 3.13, 3.17, 3.18, 3.23, 3.32], "N": [3.7, 4.16, 4.17]}, "guest_Voronoi_volume_A3": 17.3, "largest_move_of_the_host_A": 0.18, "guest_Bader_charge_e": -0.24, "segregation_energy_eV": -0.35}}, {"form": "in place of Mo, 3.0 Å from the plane", "such_places_per_nm2": 1.02, "r²SCAN": {"site_without_the_guest": {"neighbours": "13 Mo at a mean 2.91 Å", "Voronoi_volume_A3": 16.1}, "guest_to_neighbours_A": {"Mo": [2.74, 2.78, 2.8, 2.8, 2.81, 2.84, 2.86, 3.03, 3.06, 3.14, 3.14, 3.16, 3.24]}, "guest_Voronoi_volume_A3": 17.2, "largest_move_of_the_host_A": 0.15, "guest_Bader_charge_e": -0.26, "segregation_energy_eV": -0.32}}, {"form": "in place of Mo, 3.0 Å from the plane", "such_places_per_nm2": 1.02, "r²SCAN": {"site_without_the_guest": {"neighbours": "13 Mo at a mean 2.90 Å and 3 N at a mean 4.18 Å", "Voronoi_volume_A3": 16.2}, "guest_to_neighbours_A": {"Mo": [2.79, 2.79, 2.8, 2.82, 2.83, 2.83, 2.83, 2.86, 3.11, 3.13, 3.14, 3.18, 3.2], "N": [3.62, 4.35, 4.45]}, "guest_Voronoi_volume_A3": 17.1, "largest_move_of_the_host_A": 0.12, "guest_Bader_charge_e": -0.23, "segregation_energy_eV": -0.3}}, {"form": "in place of Mo, 3.0 Å from the plane", "such_places_per_nm2": 1.02, "r²SCAN": {"site_without_the_guest": {"neighbours": "13 Mo at a mean 2.92 Å and 3 N at a mean 4.09 Å", "Voronoi_volume_A3": 16.3}, "guest_to_neighbours_A": {"Mo": [2.78, 2.8, 2.82, 2.82, 2.82, 2.83, 2.83, 2.84, 3.12, 3.17, 3.19, 3.19, 3.3], "N": [3.64, 4.26, 4.33]}, "guest_Voronoi_volume_A3": 17.3, "largest_move_of_the_host_A": 0.13, "guest_Bader_charge_e": -0.23, "segregation_energy_eV": -0.29}}, {"form": "in place of Mo, 3.0 Å from the plane", "such_places_per_nm2": 1.02, "r²SCAN": {"site_without_the_guest": {"neighbours": "13 Mo at a mean 2.90 Å", "Voronoi_volume_A3": 16.0}, "guest_to_neighbours_A": {"Mo": [2.74, 2.78, 2.81, 2.81, 2.83, 2.85, 2.85, 2.95, 3.11, 3.14, 3.15, 3.17, 3.19]}, "guest_Voronoi_volume_A3": 17.2, "largest_move_of_the_host_A": 0.15, "guest_Bader_charge_e": -0.26, "segregation_energy_eV": -0.27}}, {"form": "in place of Mo, 0.6 Å from the plane (the tightest site)", "such_places_per_nm2": 1.02, "r²SCAN": {"site_without_the_guest": {"neighbours": "3 N at a mean 2.13 Å and 10 Mo at a mean 2.96 Å", "Voronoi_volume_A3": 13.3}, "guest_to_neighbours_A": {"N": [2.35, 2.36, 2.4], "Mo": [2.67, 2.67, 2.91, 2.92, 2.93, 2.99, 2.99, 3.03, 3.11, 3.22]}, "guest_Voronoi_volume_A3": 14.5, "largest_move_of_the_host_A": 0.15, "guest_Bader_charge_e": 0.58, "segregation_energy_eV": 1.73}}], "lowest_form": {"segregation_energy_eV": {"r²SCAN": -0.4, "PBEsol": -0.39, "RPBE": -0.39}, "agreement": "The methods agree on the sign. In r²SCAN, PBEsol and RPBE the interface binds the guest. They span 0.01 eV, or 3% of the largest."}, "cohesion": {"method": "The cell is parted between its two materials by 13 Å of vacuum, with a dipole correction, and relaxed. The change in the work of separation is the guest's energy on the faces less that in its lowest form at the interface (Rice and Wang's measure), so a positive one strengthens it and a negative one embrittles it. This is ideal brittle parting, with no plasticity, and it matters only as far as the guest gathers there. r²SCAN relaxed 9 of the potential's forms on the faces. Some places that would also draw an added Mo atom out of the perfect crystal aren't counted for an added guest. The two materials stay joined at the cell's second interface.", "lab_check": "This sort missed its lab check, of the sign of a guest's effect on adhesion. With the guest in the lowest form that counted on either face, r²SCAN (in some cases r²SCAN+rVV10) had the right sign in 12 of 13 cases where it lowers a measured adhesion, and in 6 of 11 where it raises one (3 of 11 before we found values on oxides' faces unsound, and stopped counting them). With the guest kept on the wire's face those were 9 of 13 and 9 of 11. Most of the measurements are loose, and a bare face can be far more reactive than a real one.", "doubts": ["Some of these results are doubtful; see the notes after them."], "with_the_guest_on_the_face_of_the_wire": {"form": "in place of Mo, 0.3 Å beyond the outermost plane of the face of Mo", "r²SCAN": {"site_without_the_guest": {"neighbours": "9 Mo at a mean 2.87 Å"}, "guest_off_that_site_A": 0.53, "guest_to_neighbours_A": {"Mo": [2.87, 2.95, 3.01, 3.02, 3.04, 3.06, 3.12, 3.25, 3.34, 3.54]}, "largest_move_of_the_host_A": 0.23, "guest_Bader_charge_e": -0.32, "change_in_work_function_eV": -0.01, "segregation_energy_eV": -2.85}, "change_in_work_of_separation_eV_per_guest": {"r²SCAN": -2.45, "PBEsol": -2.39, "RPBE": -2.34}}, "with_the_guest_on_the_face_of_the_other_material": {"form": "added, 1.5 Å beyond the outermost plane of the face of TiN", "r²SCAN": {"guest_to_neighbours_A": {"N": [2.24, 2.24, 2.26], "Ti": [3.05, 3.07, 3.08]}, "largest_move_of_the_host_A": 0.16, "guest_Bader_charge_e": 1.32, "change_in_work_function_eV": -1.48}}, "notes_on_the_results": {"doubts": ["So its faces are metastable, and the value of a guest that disturbs them is unsure by up to about 1.4 eV."]}}, "structure": {"about": "The lowest form at the interface, relaxed in r²SCAN, in Å, from the guest outwards. The interface is normal to z.", "cell": [[7.276, 2.573, 0.0], [-1.819, 12.863, 0.0], [-0.276, -3.55, 21.373]], "atoms": "Sn 0.00 0.00 0.00; Mo -0.43 1.30 2.37; Mo -0.93 -1.27 -2.29; Mo 0.93 -2.64 -0.03; Mo 2.80 0.02 -0.05; Mo -2.81 0.06 -0.01; Mo 0.95 1.37 -2.30; Mo -0.86 2.72 -0.02; Mo 1.36 -1.30 2.27; Mo 1.81 -1.24 -2.22; Mo -1.85 -2.56 -0.03; Mo -1.77 1.35 -2.25; Mo -1.68 -1.37 2.33; Mo 1.87 2.66 -0.01; Mo 2.61 1.18 2.33; N 1.11 0.42 3.57; N -1.88 0.42 3.58; N -0.19 -2.16 3.53; Mo -3.38 1.20 2.32; Mo 3.63 -2.56 0.01; Mo 0.01 -3.84 -2.24; Mo -3.57 2.68 -0.04; Mo -0.01 0.06 -4.48; Mo 3.65 1.34 -2.27; Mo 0.03 3.92 -2.25; Mo -0.13 -3.92 2.28; Mo 0.94 3.78 2.34; N -0.52 2.99 3.61; Ti -0.35 -0.45 4.79; Mo -2.03 3.76 2.32; N 2.72 -2.19 3.55; Mo 0.93 -2.53 -4.44; Mo -2.70 -3.83 -2.25; Mo -0.91 -5.13 0.02; N -3.17 -2.15 3.55; Mo 2.74 0.06 -4.46; Mo 2.76 -3.83 -2.24; Mo -2.74 0.07 -4.48; Mo -2.71 3.91 -2.26; N 2.45 2.98 3.59; Mo -0.89 2.64 -4.50; Mo 2.75 3.92 -2.26; Mo 0.99 5.23 -0.02; Mo 2.76 -3.94 2.28; Ti 1.02 2.13 4.83; Mo -1.81 -2.53 -4.45; Mo 1.85 -5.13 0.01; Mo -3.03 -3.92 2.29; Ti 2.61 -0.45 4.78; Mo -1.75 5.22 -0.01; Mo 1.82 2.63 -4.49; Ti -1.92 2.11 4.84; Ti 1.21 -3.05 4.78; N -3.46 2.95 3.61; Ti -3.31 -0.43 4.82; Ti -1.71 -3.04 4.77; N 1.28 -4.79 3.57; N -0.41 1.25 6.01; N -1.62 -4.78 3.57; N 1.16 -1.33 5.97; Mo 3.65 -2.52 -4.41; Mo -3.59 2.62 -4.49; N -1.78 -1.33 5.97; N 2.54 1.25 5.99; N 0.90 5.51 3.61; Ti -0.52 4.67 4.88; Mo -0.88 -5.11 -4.44; Mo -0.90 -1.23 -6.67; Mo -0.88 6.47 -2.25; Mo 0.94 1.33 -6.72; Mo 0.96 5.20 -4.50; Mo 1.85 -1.21 -6.61; Mo -1.79 -6.39 -2.23; Mo 1.86 -5.10 -4.45; N -3.36 1.26 6.04; Mo 1.25 -6.53 2.30; Mo -1.77 5.19 -4.47; Mo -1.77 1.33 -6.74; Mo -1.64 -6.52 2.29; Mo 1.85 6.48 -2.25; Mo 2.34 6.33 2.30; Ti 2.41 4.68 4.86; N -0.24 -3.91 6.01; N 0.97 3.82 6.06; N 4.18 -4.80 3.59; Ti 1.09 0.38 7.23; Ti -0.20 -5.64 4.85; N -1.97 3.82 6.07; Ti -1.86 0.37 7.24; Ti -3.44 4.66 4.87; Ti -0.29 -2.20 7.23; Mo 0.03 -3.81 -6.62; N 2.69 -3.92 6.02; Mo 3.67 1.32 -6.70; N -3.18 -3.91 5.98; Mo 0.01 3.94 -6.78; Ti -0.48 2.94 7.29; Ti 2.72 -5.63 4.86; Ti 2.64 -2.21 7.25; Ti -3.13 -5.64 4.81; Mo -2.71 -3.80 -6.64; Mo -2.67 -7.67 0.01; Mo 2.76 -3.82 -6.65; N -0.19 -7.37 3.60; Ti 2.47 2.94 7.26; Ti -3.23 -2.19 7.23; Mo -2.70 3.94 -6.75; Mo 2.76 3.92 -6.79; N -0.36 -0.48 8.43; Ti -3.41 2.94 7.33; N 1.03 2.09 8.49; Ti 1.23 -4.78 7.30; N 2.58 -0.47 8.43; Ti -1.71 -4.77 7.27; N 1.27 -6.49 6.07; Mo -0.03 -0.05 -8.99; N -1.92 2.09 8.54; N -1.66 -6.49 6.05; N 1.18 -3.04 8.47; N -3.31 -0.48 8.46; N 2.37 6.39 6.07; Mo 1.02 -2.41 -8.74; N -1.76 -3.04 8.44; Ti 0.92 5.52 7.35; Mo -0.91 2.58 -8.88; Mo 2.77 7.76 -4.47; Mo 2.79 -0.03 -8.96; Mo -0.87 6.50 -6.74; Mo -2.80 -0.09 -9.01; Mo -1.66 -2.62 -8.92; Mo 1.77 2.57 -8.94; Mo 1.84 6.52 -6.73; Ti 4.17 -4.77 7.32; Ti -0.41 1.21 9.70; N -0.52 4.66 8.59; Ti 1.12 -1.29 9.64; Mo 3.64 -2.53 -8.84; Ti -1.79 -1.32 9.66; Mo -3.57 2.58 -8.89; Mo -3.62 6.48 -6.65; N 2.42 4.66 8.56; Ti 2.54 1.22 9.69; N -0.22 -5.63 8.55; Mo -0.98 -5.18 -8.82; Ti -3.35 1.20 9.73; Ti -0.18 -7.35 7.36; Ti -0.30 -3.85 9.66; N 1.39 -1.03 -10.33; Ti 0.98 3.79 9.76; N -1.47 -1.07 -10.38; Mo 1.07 5.32 -9.05; N -0.03 1.43 -10.48; N 2.70 -5.63 8.59; Mo -1.64 5.29 -9.08; N -3.16 -5.62 8.50; Ti -1.97 3.83 9.82; Ti 2.63 -3.88 9.69; N -0.03 -3.70 -10.18; Ti -3.23 -3.86 9.63; N 2.93 1.50 -10.38; N -2.98 1.36 -10.54; N 4.26 -1.03 -10.29; N -1.60 3.81 -10.50; N 1.33 3.87 -10.54; N 3.16 -3.93 -10.32; Ti -1.70 -6.46 9.75; Ti 1.23 -6.48 9.86; N -1.63 -8.21 8.59; Mo -0.08 7.94 -9.05; N -0.20 6.36 -10.40; Mo 2.81 7.86 -9.03; N 2.69 6.33 -10.39; Ti 4.19 -6.47 9.80; N -3.06 6.32 -10.35"}, "run_times": ["relaxations with the learned potential PET-MAD, which propose the guest's sites, 3 runs (128 to 174 atoms): 94 to 274 s each on 16 vCPUs (AMD EPYC, Intel Xeon).", "r²SCAN relaxation, 13 runs (128 to 174 atoms): 151 to 1,071 s each on 8 vCPUs (AMD EPYC, Intel Xeon).", "r²SCAN single point, with a search for lower electronic states, in the DFT code, 2 runs (128 to 174 atoms): 35 to 81 s each on one H200.", "r²SCAN single point, with a search for lower electronic states, in the DFT code, 9 runs (128 to 174 atoms): 487 to 2,219 s each on 16 vCPUs (AMD EPYC, Intel Xeon).", "PBEsol stresses of the perfect crystal, for its lattice, in the DFT code (1 atoms): 5 s on 16 vCPUs (AMD EPYC).", "PBEsol single point, with a search for lower electronic states, in the DFT code, 6 runs (128 to 175 atoms): 28 to 50 s each on one H100.", "PBEsol single point, with a search for lower electronic states, in the DFT code (128 atoms): 269 s on 16 vCPUs (AMD EPYC).", "RPBE stresses of the perfect crystal, for its lattice, in the DFT code (1 atoms): 4 s on 16 vCPUs (AMD EPYC).", "RPBE single point, with a search for lower electronic states, in the DFT code, 6 runs (128 to 175 atoms): 21 to 38 s each on one H100.", "RPBE single point, with a search for lower electronic states, in the DFT code (128 atoms): 164 s on 16 vCPUs (AMD EPYC).", "PBEsol single point, with a search for lower electronic states, in the DFT code, 2 runs (174 atoms): 30 to 34 s each on one H200.", "RPBE single point, with a search for lower electronic states, in the DFT code, 2 runs (174 atoms): 33 to 40 s each on one H200.", "r²SCAN relaxation (174 atoms): 18 s on one H200.", "r²SCAN relaxation, 13 runs (174 to 175 atoms): 18 to 36 s each on one H100.", "r²SCAN single point, with a search for lower electronic states, in the DFT code, 6 runs (174 to 175 atoms): 94 to 127 s each on one H100."]}